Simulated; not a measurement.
{"title": "COF₂ breaking its C–F bond, on bare amorphous HfO₂", "sort": "an etchant's dissociation", "process": "chemical etching, by neutral molecules or atoms in a vacuum, with no ions, light or solvent", "equation": "the surface + COF₂(g) → COF (on 1 Hf and 1 O) + F (on 2 Hf), with the surface's O72–Hf79 formed, and Hf55–O72 and O72–Hf74 parted, where F96 has taken O72's site", "notation": "A star marks an atom that is bound to the rest of the solid, a dot a dangling bond, and (g) one molecule or atom in the gas.", "surface": "bare amorphous HfO₂.", "molecules": ["COF₂, carbonyl fluoride"], "series": [{"series": "A molecule breaks one of its bonds on a bare surface (the surface: bare amorphous HfO₂)", "what_changes": "the etchant", "here": "COF₂"}, {"series": "A molecule breaks one of its bonds on a bare surface (the etchant: COF₂)", "what_changes": "the surface and its site", "here": "bare amorphous HfO₂"}], "method": {"slab": "The slab was cut from a glass that the learned potential PET-MAD-S 1.6 quenched from the melt, and that r²SCAN+rVV10 relaxed to zero stress. Its lower part is held, and carries three split water molecules. That potential placed the water, and annealed the slab, and r²SCAN+rVV10 then chose among several forms. For this record DFT relaxed all but the 49 held atoms of the slab's 93 (Hf₂₈H₆O₅₉), in a periodic cell of 11.05 by 10.82 Å at 92° (1.19 nm²) that is 27.5 Å high.", "dft": "Plane-wave PAW DFT, with a cutoff of 570 eV (around which the plane waves fade out), the Γ point alone, Gaussian smearing of 0.01 eV and a dipole correction. Each gas is one molecule in a box, at the same cutoff. Structures were converged on r²SCAN+rVV10's own forces, to 0.03 eV/Å unless a doubt says otherwise, by our optimiser, in which a learned potential only chooses the next point. Each energy is then a single point with a search for lower electronic states, magnetic ones included. The values in HSE06-D3(BJ), rev-vdW-DF2, RPBE and ωB97M-V are such single points on r²SCAN+rVV10's structures, and not those methods' own minima or saddles. RPBE has no dispersion term, so can put a state that dispersion binds, as it does a large adsorbed molecule, far too high.", "search": "Paths were searched with the potential PET-MAD (PET-MAD-S 1.6, learned from r²SCAN without spin), with D3(BJ) added. From 16 choices of reacting atoms it relaxed 112 poses with the bonds half made, tried to climb from 16 of them to saddles, and drove the bonds from 10 other starts, and found 17 paths, repeats included. One of the lowest paths was then tried in DFT. A lower path, or another reaction altogether, may exist. Any barrier between the gas and the path's start wasn't searched for in DFT. Beside those counts, a second search from 40 new starts, with another learned potential, offered DFT two further paths. The lowest product was sought from poses of the whole gas, and then by 642 relaxations in another learned potential, with the fragments set down at random sites or as in like cases' products. DFT relaxed 5 of the forms that those searches gave. The times that are listed leave out those searches' runs on the potentials.", "zero_point_terms": "They are harmonic, from the vibrations of 12 atoms at and around the reacting bonds, with all the others held.", "warnings": "The optimiser's points go through the program's interface for dynamics, which can warn of a trajectory's energy whenever the search jumps to an unrelated structure. A real change of electronic state at a given structure shows against its single point, and is then listed as a doubt."}, "known_errors": ["This sort of step hasn't been checked against measurements. Where 17 saddles from the same search were set against experiments, mostly for small molecules on silicon and metals, r²SCAN+rVV10's energy from the gas was off by 0.38 eV on average (70% of their mean size), and too low in 16.", "In a random 44 steps with a whole barrier, a harder search from another seed moved that by a mean 0.04 eV (3%), and lowered no highest saddle by over 0.05 eV, but in two it found only a barrier 0.3 or 0.5 eV (5 or 48%) higher. Of eight with a partial or stray path, it lowered one by 1.05 eV (75% of those barriers' mean). Of 11 with no barrier, it gave a saddle in one. ", "Energies are electronic ones, extrapolated to no smearing, with no zero-point, thermal or entropy terms and no spin–orbit coupling. They hold for this slab and coverage, and the slab's size wasn't varied for this case."], "doubts": ["This is one patch of 1.2 nm² of one glass, whose sites differ from each other and from other patches'."], "reacting_bonds": {"mechanism_searched": "One C–F bond parts. The halves were drawn towards open atoms of the surface, but are free to end anywhere, or to part further.", "site_and_mechanism": "with F drawn to Hf and C to O", "bonds_to_break": ["F96–C94"], "pairs_that_the_search_drew_together": ["Hf55–F96", "O72–C94"]}, "outcome": "No barrier was found along this path. DFT followed it downhill to the reacted state. It starts 0.21 eV below the reactants apart, with the gas's nearest atom 3.1 Å from one of the surface's. The gas can also stay whole, as the adsorbed complex, and the barrier from that is unknown. The lowest product found with no other bond of the gas parted, no halogen in an anion's site and no new bond between anions is COF (on 1 Hf and 1 O) + F (on 1 Hf).", "values": [{"quantity": "barrier from the path's start to its end", "definition": "No saddle was found, in r²SCAN+rVV10. The other methods didn't test that.", "eV": {"r²SCAN+rVV10": 0.0}}, {"quantity": "adsorption energy", "definition": "The energy of the adsorbed complex less that of the reactants apart. It's negative where the gas binds, before it reacts. Only places near the reacting sites were searched.", "eV": {"r²SCAN+rVV10": -1.18, "HSE06-D3(BJ)": -1.0, "rev-vdW-DF2": -0.91, "RPBE": -0.08, "ωB97M-V": -1.18}, "agreement": "The slab's 4 methods with dispersion agree on the sign, and span 0.27 eV, or 23% of r²SCAN+rVV10's value. RPBE, without dispersion, has the same sign as r²SCAN+rVV10.", "zero_point_term_to_add_eV": {"r²SCAN+rVV10": 0.05}}, {"quantity": "reaction energy", "definition": "The energy of the path's end less that of the reactants apart. It's negative where the step releases energy. The product is the minimum in which this path ends, and may not be the lowest.", "eV": {"r²SCAN+rVV10": -2.99, "HSE06-D3(BJ)": -2.84, "rev-vdW-DF2": -2.61, "RPBE": -1.87, "ωB97M-V": -2.95}, "agreement": "The slab's 4 methods with dispersion agree on the sign, and span 0.38 eV, or 13% of r²SCAN+rVV10's value. RPBE, without dispersion, has the same sign as r²SCAN+rVV10.", "zero_point_term_to_add_eV": {"r²SCAN+rVV10": 0.05}}, {"quantity": "reaction energy to the lowest product found", "definition": "The energy of the same bond's splitting, to the lowest product of a separate search over sites and conformers, which a learned potential proposed and DFT relaxed. No path to that product was calculated. This case's series take this value. In it C94 is bonded to O95, O82 and F97; F96 is bonded to Hf84. The lowest product also has Hf64–O82 parted, which its energy includes.", "eV": {"r²SCAN+rVV10": -3.92, "HSE06-D3(BJ)": -3.84, "rev-vdW-DF2": -3.5, "RPBE": -2.65, "ωB97M-V": -3.94}, "agreement": "The slab's 4 methods with dispersion agree on the sign, and span 0.44 eV, or 11% of r²SCAN+rVV10's value. RPBE, without dispersion, has the same sign as r²SCAN+rVV10."}], "states": {"about": "All of these are r²SCAN+rVV10's, unless a key names another method. An atom's number is its place in the cell, and a bonded neighbour is any atom within about 1.3 times the sum of the covalent radii, which at a saddle can be a mere contact. Energies count from the surface before the step, with any arriving gas far away. Stiff vibrations are the harmonic ones above 1300 cm⁻¹, of the atoms around the reacting bonds alone. A slab's gap and edges are those of the whole thin slab at its k-points, surface states and underside included, so they aren't the material's own. Where a molecule has no bound empty level, its LUMO is a state of its box. The dipole is the whole cell's, and is positive where its positive end is on top.", "in_order": [{"state": "the surface before the step", "is": "a minimum", "bonded_neighbours_Å": {"Hf55": "O72 1.97, O70 2.03, O81 2.05, O51 2.15, O66 2.18, O44 2.28", "O72": "Hf55 1.97, Hf74 2.01"}, "bader_charges_e": {"Hf55": 2.67, "O72": -1.3}, "gap_eV": {"r²SCAN+rVV10": 4.29, "HSE06-D3(BJ)": 5.35}, "band_edges_from_the_vacuum_eV": {"r²SCAN+rVV10": {"highest_filled": -7.09, "lowest_empty": -2.8}, "HSE06-D3(BJ)": {"highest_filled": -7.79, "lowest_empty": -2.43}}, "dipole_e_Å": -0.37}, {"state": "the arriving gas", "is": "a molecule of COF₂", "lengths_Å": {"F96–C94": 1.32}, "stiff_vibrations_per_cm": [1957], "bonded_neighbours_Å": {"C94": "O95 1.17, F97 1.32, F96 1.32", "F96": "C94 1.32"}, "bader_charges_e": {"C94": 2.49, "F96": -0.65}, "homo_lumo_gap_eV": {"r²SCAN+rVV10": 7.52, "HSE06-D3(BJ)": 9.08}}, {"state": "the adsorbed complex", "is": "a minimum off the path, the lowest that was found with the gas whole, which may lie at another site", "energy_eV": -1.18, "lengths_Å": {"F96–C94": 1.3, "O95–Hf84": 2.28, "C94–Hf84": 3.21}, "stiff_vibrations_per_cm": [1340, 1828], "bonded_neighbours_Å": {"Hf84": "O68 2.01, O83 2.06, O81 2.08, O54 2.10, O78 2.20, O95 2.28", "C94": "O95 1.20, F97 1.29, F96 1.30", "O95": "C94 1.20, Hf84 2.28", "F96": "C94 1.30"}, "bader_charges_e": {"Hf84": 2.72, "C94": 2.56, "O95": -1.26, "F96": -0.68, "sum over the atoms from the gas": -0.03}, "gap_eV": {"r²SCAN+rVV10": 4.28, "HSE06-D3(BJ)": 5.43}, "dipole_e_Å": -0.18, "other_bonds_since_the_reactants": "Hf84–O95 formed"}, {"state": "the path's start", "is": "no minimum, but the point from which DFT's free relaxation began, as the potential's search placed it", "energy_eV": -0.21, "lengths_Å": {"F96–C94": 1.32, "Hf55–F96": 4.29, "O72–C94": 3.05}}, {"state": "the path's end", "is": "a minimum", "energy_eV": -2.99, "lengths_Å": {"F96–C94": 2.8, "Hf55–F96": 2.01, "O72–C94": 1.26}, "stiff_vibrations_per_cm": [1404, 1727], "bonded_neighbours_Å": {"Hf55": "O81 1.98, O70 1.99, O44 2.14, O51 2.14, O66 2.26, F96 2.01", "O72": "C94 1.26, Hf79 2.11", "C94": "O95 1.22, O72 1.26, F97 1.33", "F96": "Hf55 2.01, Hf74 2.27"}, "bader_charges_e": {"Hf55": 2.71, "O72": -1.31, "C94": 2.47, "F96": -0.76, "sum over the atoms from the gas": -0.2}, "gap_eV": {"r²SCAN+rVV10": 4.17, "HSE06-D3(BJ)": 5.27}, "dipole_e_Å": -0.51, "other_bonds_since_the_reactants": "O72–Hf79, Hf74–O95 and Hf74–F96 formed, and Hf55–O72, O72–Hf74 and Hf79–O81 parted"}]}, "structures": {"about": "Positions in Å of the reacting groups and the atoms that hold them, with the vacuum along +z. The minima and saddles are r²SCAN+rVV10's. The slab is periodic in its plane, so two bonded atoms may be printed a cell apart.", "the path's start": "O44 5.73 4.44 13.64; O51 3.77 2.97 14.58; Hf55 5.05 4.19 15.81; O66 6.27 2.48 15.20; O70 6.25 5.73 16.36; O72 4.53 2.87 17.18; Hf74 4.92 1.08 16.34; Hf79 1.89 3.32 15.05; O81 3.37 5.32 15.57; C94 4.77 3.42 20.18; O95 4.24 2.46 20.60; F96 6.06 3.55 19.93; F97 4.19 4.57 19.90", "the path's end": "O44 5.72 4.48 13.65; O51 3.76 3.07 14.79; Hf55 5.15 4.42 15.71; O66 6.28 2.53 15.19; O70 6.37 5.83 16.38; O72 2.10 2.88 17.25; Hf74 4.86 1.10 16.35; Hf79 1.83 3.18 15.19; O81 3.58 5.62 15.67; C94 2.58 2.17 18.18; O95 3.58 1.47 18.18; F96 5.04 3.17 17.28; F97 1.88 2.22 19.31"}, "run_times": ["search for the step's paths with the learned potential PET-MAD and D3(BJ) (97 atoms): 2,229 s on 16 vCPUs (AMD EPYC).", "starts for a second search with the learned potential PET-MAD and D3(BJ) (97 atoms): 505 s on 8 vCPUs (AMD EPYC).", "searches for saddles and their ends with a learned potential, and not DFT (97 atoms): 89 s on one shared H100.", "single points on a second search's paths with the learned potential PET-MAD and D3(BJ) (97 atoms): 154 s on 4 vCPUs (AMD EPYC).", "r²SCAN+rVV10 relaxation, with the learned potential PET-MAD choosing the steps, 8 runs (93 to 97 atoms): 53 to 122 s each on 16 vCPUs (AMD EPYC 9755, Intel Xeon, Intel Xeon 6975P-C).", "r²SCAN+rVV10 single point, with a search for lower electronic states, 10 runs (93 to 97 atoms): 117 to 199 s each on 16 vCPUs (AMD EPYC, AMD EPYC 9755, Intel Xeon, Intel Xeon 6975P-C).", "r²SCAN+rVV10 relaxation of a molecule in the DFT code, with the learned potential PET-MAD choosing the steps (4 atoms): 18 s on 8 vCPUs (AMD EPYC).", "r²SCAN+rVV10 single point of a molecule in the DFT code, with a search for lower electronic states (4 atoms): 19 s on 8 vCPUs (AMD EPYC).", "r²SCAN+rVV10 search for saddles and their ends in the DFT code, with the learned potential PET-MAD choosing the steps (97 atoms): 2,969 s on 16 vCPUs (AMD EPYC 9755).", "rev-vdW-DF2 single point, with a search for lower electronic states, 2 runs (93 to 97 atoms): 84 to 146 s each on 16 vCPUs (Intel Xeon, Intel Xeon 6975P-C).", "RPBE single point, with a search for lower electronic states, 2 runs (93 to 97 atoms): 48 to 53 s each on 16 vCPUs (AMD EPYC, Intel Xeon 6975P-C).", "HSE06-D3(BJ) single point, with a search for lower electronic states (97 atoms): 24 s on one H100.", "ωB97M-V single point, with a search for lower electronic states (97 atoms): 52 s on one H100.", "rev-vdW-DF2 single point of a molecule in the DFT code, with a search for lower electronic states (4 atoms): 10 s on 8 vCPUs (AMD EPYC).", "RPBE single point of a molecule in the DFT code, with a search for lower electronic states (4 atoms): 6 s on 8 vCPUs (AMD EPYC).", "HSE06-D3(BJ) single point of a molecule in the DFT code, with a search for lower electronic states (4 atoms): 17 s on 8 vCPUs (AMD EPYC).", "ωB97M-V single point of a molecule in the DFT code, with a search for lower electronic states (4 atoms): 43 s on 8 vCPUs (AMD EPYC).", "HSE06-D3(BJ) single point, with a search for lower electronic states (93 atoms): 1,433 s on 16 vCPUs (Intel Xeon).", "ωB97M-V single point, with a search for lower electronic states (93 atoms): 1,621 s on 16 vCPUs (AMD EPYC).", "rev-vdW-DF2 single points on 2 structures in the DFT code, with a search for lower electronic states (97 atoms): 152 s on 16 vCPUs (Intel Xeon).", "RPBE single points on 2 structures in the DFT code, with a search for lower electronic states (97 atoms): 85 s on 16 vCPUs (AMD EPYC).", "HSE06-D3(BJ) single points on 2 structures in the DFT code, with a search for lower electronic states (97 atoms): 1,376 s on 16 vCPUs (Intel Xeon).", "ωB97M-V single points on 2 structures in the DFT code, with a search for lower electronic states (97 atoms): 6,314 s on 16 vCPUs (Intel Xeon).", "r²SCAN+rVV10 force constants by finite differences in the DFT code, 3 runs (93 to 97 atoms): 619 to 724 s each on 16 vCPUs (AMD EPYC).", "r²SCAN+rVV10 force constants by finite differences in the DFT code (4 atoms): 56 s on 8 vCPUs (AMD EPYC)."]}